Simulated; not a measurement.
{"material": "Pt(001) on ZrO₂(110) (polar orthorhombic hafnia structure)", "family": "metal films on oxides and halides", "design": {"metal": "Pt(001)", "substrate": "o-ZrO2(110)"}, "interface": "Pt(001) on ZrO₂(110) (polar orthorhombic hafnia structure)", "metal_structure": "fcc", "model": "A clean film on a clean face, at 0 K. It is strained to a common cell with at least six of its atoms to a layer, and never to a smaller one or a multiple of that, even where the two lattices match, so it usually meets the face at many different sites. The work of adhesion is the work to part them, or twice the metal's surface energy if that is less. The contact angle follows from it by the Young–Dupré equation.", "method": "r²SCAN+rVV10 with PAW at 450 eV, in the DFT code. The learned potential PET-MAD searched for the face's reconstruction and the film's placing, and DFT relaxed the lowest that it found, with the ceramic's lower half held and the film's outer layers rigid. There is no dipole correction. Each material's crystal and surface energy, and an insulator's band edges, were calculated once beforehand, and aren't among this design's timed runs.", "check_against_measurements": {"summary": "The work of adhesion was compared with published wetting, mostly read at second hand (Harding 1970, Ogino 1973, Li 1992, Gladkikh 2015, and others). Nearly all is of liquid drops, whose works were divided by 0.78, the median ratio of the liquids' measured tensions to the calculated surface energies. On 46 pairs, changes were 0.73 J/m² off, against 0.84 for predicting none, but changes of substrate alone were no better than predicting none, and Fe, Co and Ni on silica came out about 1 J/m² too low. So the least change is supported only for a change of metal. A single contact angle, fitted to all pairs, does better, at 0.60. Pairs that reacted in the laboratory were left out, though some are allowed here, such as Ti on MgO. The angle was not scored, and the height and the barrier are unchecked. Three pairs that were found later, on Y₂O₃ and BaTiO₃, were missed by 0.4 to 0.6 J/m², and leave those figures nearly as they are. Only 16 of the listed crystals were compared, so the rest are unchecked, as are films of Sb, Bi and compounds.", "properties": {"work of adhesion": {"bar": "missed, with an error in a change of 0.73 J/m² where at most 0.45 was allowed, and 73% of signs right where 80% were needed", "least_change_taken_as_resolved": "0.8 J/m²"}}, "failed": {"a work of adhesion's change between two substrates": "an error in a change of 0.68 J/m², against a bar of 0.45 and 0.60 for predicting no change"}}, "known_limit": "The work to part is the strained film's, while the metal's surface energy is the unstrained one. The contact angle, the cap on the work of adhesion and any interface energy therefore mix the two, and may be biased where the strain changes the film's area by over 5%, as it does in this cell. The size of that bias wasn't calculated.", "work_of_adhesion_J_per_m2": 1.68, "work_to_part_J_per_m2": 1.68, "work_to_part_before_sides_relax_J_per_m2": 2.18, "work_to_part_by_PET_MAD_J_per_m2": 1.14, "given_back_as_sides_relax_J_per_m2": {"film": 0.17, "ceramic": 0.33}, "contact_angle_degrees": 109, "metal_surface_energy_J_per_m2": 2.5, "ceramic_surface_energy_mean_of_both_faces_J_per_m2": 1.87, "first_layer_above_highest_ceramic_atom_angstrom": 2.08, "first_layer_to_nearest_ceramic_atom": {"Pt–O": {"least_angstrom": 2.05, "mean_angstrom": 2.64, "film_atoms": 9, "film_atoms_near_the_least": 4, "near_means_within_angstrom": 0.35}, "Pt–Zr": {"least_angstrom": 2.71, "mean_angstrom": 3.08, "film_atoms": 9, "film_atoms_near_the_least": 5, "near_means_within_angstrom": 0.35}}, "in_the_top_angstrom_of_a_cell_of_the_bare_face": "4 O and 2 Zr", "area_angstrom2": 74.3, "film_principal_strains": [0.0699, 0.0015], "angle_as_laid_between_film_shortest_in_plane_bond_and_face_shortest_repeat_degrees": 35.7, "k_mesh": [3, 3, 1], "electron_barrier_with_HSE06_edges_eV": 2.83, "ceramic_HSE06_gap_on_its_mesh_eV": 5.52, "barrier_range_over_the_middle_atoms_eV": 0.45, "barrier_definition": "The bulk's HSE06 conduction edge, lined up on the electrostatic potential at the slab's middle atoms, less the slab's r²SCAN+rVV10 Fermi level. The range is the span of those atoms' line-ups. That span is between single sites of a thin, relaxed slab, and isn't the mean's error. In 173 test designs the innermost atoms alone moved the mean by at most about 0.25 eV.", "bulk_HSE06_and_r2SCAN_edges_seconds_on_16_CPUs": 137, "crystals": ["ZrO₂ is indexed in Pca21, with a = 5.271 Å, b = 5.061 Å, c = 5.084 Å, as DFT relaxed it. It started from the Materials Project's entry mp-556605, which PET-MAD relaxed first."], "structure_relaxed_by_PET_MAD": {"cell_angstrom": [[-7.308, 5.084, 0.0], [-7.308, -5.084, 0.0], [0.0, 0.0, 28.367]], "elements": ["O", "O", "O", "O", "O", "O", "Zr", "Zr", "Zr", "Zr", "O", "O", "O", "O", "Zr", "Zr", "Zr", "Zr", "O", "O", "O", "O", "O", "O", "O", "O", "O", "O", "O", "O", "Zr", "Zr", "Zr", "Zr", "O", "O", "O", "O", "Zr", "Zr", "Zr", "Zr", "O", "O", "O", "O", "O", "O", "O", "O", "O", "O", "O", "O", "Zr", "Zr", "Zr", "Zr", "O", "O", "O", "O", "Zr", "Zr", "Zr", "Zr", "O", "O", "O", "O", "O", "O", "Pt", "Pt", "Pt", "Pt", "Pt", "Pt", "Pt", "Pt", "Pt", "Pt", "Pt", "Pt", "Pt", "Pt", "Pt", "Pt", "Pt", "Pt", "Pt", "Pt", "Pt", "Pt", "Pt", "Pt", "Pt", "Pt", "Pt", "Pt", "Pt", "Pt", "Pt", "Pt", "Pt", "Pt", "Pt", "Pt"], "positions_angstrom": [[-2.486, 1.207, 5.5], [-9.794, 1.207, 5.5], [-6.895, 3.432, 5.522], [-6.895, -1.652, 5.522], [-9.684, -1.245, 5.686], [-2.376, -1.245, 5.686], [-4.077, 0.016, 5.941], [-11.385, 0.016, 5.941], [-0.707, -0.075, 5.969], [-8.015, -0.075, 5.969], [-5.995, 0.846, 6.035], [-13.302, 0.846, 6.035], [-11.787, -1.805, 6.818], [-4.48, -1.805, 6.818], [-9.81, -2.55, 7.251], [-9.81, 2.534, 7.251], [-6.332, 2.565, 7.267], [-6.332, -2.519, 7.267], [-8.114, -3.813, 7.598], [-8.114, 1.271, 7.598], [-3.681, 0.742, 7.717], [-10.989, 0.742, 7.717], [-8.056, -1.252, 7.718], [-8.056, 3.832, 7.718], [-5.965, 1.264, 9.092], [-5.965, -3.821, 9.092], [-10.411, -1.83, 9.13], [-3.103, -1.83, 9.13], [-5.863, 3.813, 9.201], [-5.863, -1.271, 9.201], [-0.378, 0.022, 9.422], [-7.686, 0.022, 9.422], [-4.197, -0.018, 9.591], [-11.505, -0.018, 9.591], [-2.206, 0.711, 10.001], [-9.514, 0.711, 10.001], [-8.002, -1.809, 10.5], [-7.994, 3.26, 10.472], [-6.032, 2.545, 10.917], [-6.026, -2.541, 10.911], [-9.821, -2.55, 11.07], [-9.823, 2.537, 11.045], [-4.368, 1.261, 11.249], [-11.691, 1.253, 11.252], [-7.113, 0.74, 11.332], [-7.134, -4.34, 11.346], [-11.528, -1.284, 11.384], [-4.239, -1.288, 11.358], [-2.255, 1.261, 12.797], [-9.56, 1.243, 12.731], [-6.534, 3.299, 12.803], [-6.532, -1.811, 12.802], [-9.357, -1.311, 12.91], [-2.038, -1.289, 12.823], [-3.904, -0.046, 13.092], [-11.197, -0.052, 13.128], [-0.376, -0.022, 13.162], [-7.688, -0.043, 13.14], [-5.664, 0.708, 13.683], [-12.976, 0.685, 13.716], [-11.495, -1.838, 14.292], [-4.187, -1.852, 14.192], [-9.529, -2.617, 14.616], [-9.523, 2.498, 14.509], [-6.093, 2.47, 14.689], [-6.077, -2.606, 14.682], [-7.826, -3.772, 14.684], [-7.833, 1.313, 14.6], [-3.214, 0.624, 15.022], [-10.465, 0.704, 15.02], [-7.72, -1.287, 15.053], [-7.784, 3.745, 15.039], [-10.153, 1.059, 17.002], [-12.404, 2.733, 17.218], [-13.984, 0.53, 17.284], [-15.828, -1.528, 17.005], [-15.024, 4.544, 17.016], [-16.573, 2.26, 17.35], [-18.227, 0.017, 16.925], [-11.697, -1.242, 17.254], [-20.512, 1.581, 17.268], [-8.012, 1.33, 18.932], [-10.29, 3.061, 18.946], [-11.991, 0.782, 19.08], [-13.716, -1.509, 19.044], [-12.776, 4.696, 19.02], [-14.453, 2.53, 19.037], [-16.082, 0.225, 19.057], [-16.9, 4.246, 19.067], [-18.529, 1.89, 19.1], [-9.973, 1.068, 20.905], [-12.409, 2.763, 20.905], [-14.033, 0.503, 20.905], [-15.657, -1.757, 20.905], [-14.845, 4.458, 20.905], [-16.469, 2.198, 20.905], [-18.093, -0.062, 20.905], [-11.597, -1.192, 20.905], [-20.529, 1.633, 20.905], [-7.943, 1.35, 22.868], [-10.379, 3.045, 22.868], [-12.003, 0.786, 22.868], [-13.627, -1.474, 22.868], [-12.815, 4.74, 22.868], [-14.439, 2.48, 22.868], [-16.063, 0.221, 22.868], [-16.875, 4.175, 22.868], [-18.499, 1.915, 22.868]]}, "structure_relaxed_by_DFT": {"cell_angstrom": [[-7.308, 5.084, 0.0], [-7.308, -5.084, 0.0], [0.0, 0.0, 28.367]], "elements": ["O", "O", "O", "O", "O", "O", "Zr", "Zr", "Zr", "Zr", "O", "O", "O", "O", "Zr", "Zr", "Zr", "Zr", "O", "O", "O", "O", "O", "O", "O", "O", "O", "O", "O", "O", "Zr", "Zr", "Zr", "Zr", "O", "O", "O", "O", "Zr", "Zr", "Zr", "Zr", "O", "O", "O", "O", "O", "O", "O", "O", "O", "O", "O", "O", "Zr", "Zr", "Zr", "Zr", "O", "O", "O", "O", "Zr", "Zr", "Zr", "Zr", "O", "O", "O", "O", "O", "O", "Pt", "Pt", "Pt", "Pt", "Pt", "Pt", "Pt", "Pt", "Pt", "Pt", "Pt", "Pt", "Pt", "Pt", "Pt", "Pt", "Pt", "Pt", "Pt", "Pt", "Pt", "Pt", "Pt", "Pt", "Pt", "Pt", "Pt", "Pt", "Pt", "Pt", "Pt", "Pt", "Pt", "Pt", "Pt", "Pt"], "positions_angstrom": [[-2.486, 1.207, 5.5], [-9.794, 1.207, 5.5], [-6.895, 3.432, 5.522], [-6.895, -1.652, 5.522], [-9.684, -1.245, 5.686], [-2.376, -1.245, 5.686], [-4.077, 0.016, 5.941], [-11.385, 0.016, 5.941], [-0.707, -0.075, 5.969], [-8.015, -0.075, 5.969], [-5.995, 0.846, 6.035], [-13.302, 0.846, 6.035], [-11.787, -1.805, 6.818], [-4.48, -1.805, 6.818], [-9.81, -2.55, 7.251], [-9.81, 2.534, 7.251], [-6.332, 2.565, 7.267], [-6.332, -2.519, 7.267], [-8.114, -3.813, 7.598], [-8.114, 1.271, 7.598], [-3.681, 0.742, 7.717], [-10.989, 0.742, 7.717], [-8.056, -1.252, 7.718], [-8.056, 3.832, 7.718], [-5.965, 1.264, 9.092], [-5.965, -3.821, 9.092], [-10.411, -1.83, 9.13], [-3.103, -1.83, 9.13], [-5.863, 3.813, 9.201], [-5.863, -1.271, 9.201], [-0.378, 0.022, 9.422], [-7.686, 0.022, 9.422], [-4.197, -0.018, 9.591], [-11.505, -0.018, 9.591], [-2.206, 0.711, 10.001], [-9.514, 0.711, 10.001], [-8.0, -1.809, 10.494], [-7.989, 3.252, 10.46], [-6.026, 2.543, 10.904], [-6.023, -2.548, 10.899], [-9.815, -2.552, 11.064], [-9.819, 2.538, 11.034], [-4.364, 1.261, 11.25], [-11.692, 1.252, 11.25], [-7.105, 0.739, 11.326], [-7.13, -4.348, 11.344], [-11.521, -1.287, 11.379], [-4.237, -1.289, 11.354], [-2.232, 1.249, 12.786], [-9.549, 1.228, 12.7], [-6.514, 3.294, 12.791], [-6.529, -1.826, 12.787], [-9.351, -1.325, 12.898], [-2.02, -1.299, 12.803], [-3.89, -0.051, 13.08], [-11.19, -0.057, 13.116], [-0.362, -0.027, 13.169], [-7.682, -0.055, 13.122], [-5.655, 0.682, 13.681], [-12.968, 0.672, 13.719], [-11.479, -1.844, 14.292], [-4.168, -1.867, 14.161], [-9.516, -2.626, 14.601], [-9.506, 2.482, 14.467], [-6.082, 2.453, 14.658], [-6.058, -2.602, 14.654], [-7.811, -3.786, 14.702], [-7.828, 1.301, 14.574], [-3.199, 0.611, 14.998], [-10.445, 0.695, 14.974], [-7.71, -1.291, 15.028], [-7.78, 3.73, 15.018], [-10.194, 1.088, 16.971], [-12.435, 2.75, 17.199], [-14.016, 0.532, 17.198], [-15.848, -1.598, 17.0], [-14.976, 4.53, 17.004], [-16.59, 2.28, 17.322], [-18.252, 0.023, 16.912], [-11.716, -1.224, 17.148], [-20.538, 1.601, 17.222], [-8.033, 1.361, 18.877], [-10.342, 3.069, 18.909], [-12.019, 0.779, 19.012], [-13.706, -1.481, 18.981], [-12.812, 4.724, 18.961], [-14.473, 2.524, 18.981], [-16.114, 0.233, 18.979], [-16.93, 4.266, 18.994], [-18.558, 1.916, 19.027], [-9.991, 1.082, 20.79], [-12.427, 2.776, 20.79], [-14.051, 0.517, 20.79], [-15.675, -1.743, 20.79], [-14.863, 4.471, 20.79], [-16.487, 2.212, 20.79], [-18.111, -0.048, 20.79], [-11.615, -1.178, 20.79], [-20.547, 1.647, 20.79], [-7.961, 1.364, 22.753], [-10.397, 3.059, 22.753], [-12.021, 0.799, 22.753], [-13.645, -1.46, 22.753], [-12.833, 4.754, 22.753], [-14.457, 2.494, 22.753], [-16.081, 0.234, 22.753], [-16.893, 4.189, 22.753], [-18.517, 1.929, 22.753]]}, "run_times": ["search of a film's placings with PET-MAD (108 atoms): 112 s on 16 vCPUs (AMD EPYC).", "r²SCAN+rVV10 relaxation of a slab, 5 runs (36 to 108 atoms): 34 to 287 s each on 16 vCPUs (AMD EPYC, Intel Xeon).", "r²SCAN+rVV10 levels of a slab (108 atoms): 99 s on 16 vCPUs (Intel Xeon)."]}